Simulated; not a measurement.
{"title": "Selective deposition: binding and first reactions of SiMe₃Cl [chlorotrimethylsilane] on bare Cu(111)", "notation": "A star marks what is bound to the surface. Me is methyl.", "series": [{"series": "Selective deposition: SiMe₃Cl [chlorotrimethylsilane] on each surface", "what_changes": "the surface"}, {"series": "Selective deposition: each inhibitor on bare Cu(111)", "what_changes": "the inhibitor"}], "method": {"slab": "The slab was cut from the bulk crystal, with 4 atomic layers. The lowest 2 are held at the bulk's places. For this record DFT relaxed all but the 32 held atoms of the slab's 64 (Cu₆₄), in a periodic cell of 10.07 by 10.07 Å at 120° (0.88 nm²) that is 25 Å high.", "dft": "Plane-wave PAW DFT, with a cutoff of 510 eV (around which the plane waves fade out), a 4×4 mesh of k-points shifted from Γ by 0.5 and 0.5 of a step, Gaussian smearing of 0.2 eV and a dipole correction. Each gas is one molecule in a box, at the same cutoff. Structures were converged on r²SCAN+rVV10's own forces, to 0.03 eV/Å unless a doubt says otherwise, by our optimiser, in which a learned potential only chooses the next point. Each energy is then a single point with a search for lower electronic states, magnetic ones included. The values in optB88-vdW, rev-vdW-DF2 and RPBE are such single points on r²SCAN+rVV10's structures, and not those methods' own minima or saddles. RPBE has no dispersion term, so can put a state that dispersion binds, as it does a large adsorbed molecule, far too high.", "search_for_poses": "Poses of the whole molecule were proposed by the learned potential PET-MAD-S 1.6.0 and another learned potential, from 240 starts and by brief heating. DFT relaxed 6 of the lowest. The bound state is the lowest that stayed whole, of those and of the reactions' own starts, and a lower one may exist.", "search_for_reactions": "The sorts of reaction were chosen by rule, from the molecule's groups and the face's sites. Each was searched with the potential PET-MAD (PET-MAD-S 1.6, learned from r²SCAN without spin), with D3(BJ) added, from many docked starts at a few sites of each kind and from the lowest poses, by climbing from half-made bonds and by driving them. DFT followed the likeliest paths of the likeliest sorts, going by their tops and by how firmly their products are held. A product is its own path's, and a lower one may lie at another site. A saddle has a negative curvature in DFT, and was followed down on both sides. No barrier was searched for between the gas, the bound state and a path's own start. A lower path, or another reaction altogether, may exist.", "warnings": "The optimiser's points go through the program's interface for dynamics, which can warn of a trajectory's energy whenever the search jumps to an unrelated structure. A real change of electronic state at a given structure shows against its single point, and is then listed as a doubt.", "states": "All of these are r²SCAN+rVV10's, unless a key names another method. An atom's number is its place in the cell, and a bonded neighbour is any atom within about 1.3 times the sum of the covalent radii, which at a saddle can be a mere contact. Energies count from the surface before the step, with any arriving gas far away. An imaginary wavenumber is from DFT's curvature along a direction that the optimiser's model gave, so its size is a lower limit. Where a molecule has no bound empty level, its LUMO is a state of its box. A d band's centre is taken from 10 eV below the Fermi level to 5 eV above. The dipole is the whole cell's, and is positive where its positive end is on top. Lists of vibrations hold the other atoms still, and so can give a smaller imaginary one. Positions are those of the molecule and the atoms that hold it, with the vacuum along +z."}, "known_errors": ["This method's transition states missed our check against measurements: r²SCAN+rVV10 put 18 of 19, mostly of small molecules on silicon and metals, lower against the gas than experiments do, and was off by 0.38 eV on average (76% of their mean size, or 3.7 decades in a rate at 250 °C), and rev-vdW-DF2 by 0.30 eV (59%). A second check judged r²SCAN+rVV10's mean errors by pass marks that we fixed beforehand. Its measurements are mostly of small molecules, and its desorptions mostly of weakly bound ones, near 200 K. The 55 free-energy barriers to desorption from metals were 22% off, mostly too high, which passes, but is no better than guessing one value for all (rev-vdW-DF2 was 30% off, mostly too low, and misses). Without Au and Ag r²SCAN+rVV10's error is 32%, which would miss. The 31 on bare oxides and graphite were 18% off, which passes (rev-vdW-DF2 was 29% off, and misses). The 20 prefactors of desorption were 1.5 decades off, mostly too high, which only just passes, but is no better than guessing one value for all. The 16 free-energy barriers to a first reaction on metals were 26% off, mostly too low, which misses (rev-vdW-DF2 was 26% off, mostly too low, and misses). The 14 free-energy barriers to a layer's decomposition on metals were 51% off, mostly too high, which misses, and is no better than guessing one value for all (rev-vdW-DF2 was 50% off, and misses). The worst was four times too high, in a perfect layer that left its fragments no free site, and 3 more layers gave no value. The 10 chances that a precursor reacts at a collision were 4.2 decades off, too high in 8, which misses, and is no better than guessing one value for all (rev-vdW-DF2 was 4.0 decades off, too high in 8, and misses). About half of those references are our estimates from the dose that saturates a face, whereas the calculation is for its best site. The 12 chances that H₂ or CH₄ reacts at a collision with a metal were 1.6 decades off, too high in 12, which passes (rev-vdW-DF2 was 1.0 decades off, too high in 10, and passes). The 43 full layers' densities were 27% off, which misses. On metals the outcome was right for 42 of 43 molecules that react on heating, and 18 of 27 that leave whole, which misses. Another 5 of its slowest cases hadn't ended. No rate was checked for a precursor of Mo, Ru or Hf, on a native oxide, or for any precursor on a layer.", "In r²SCAN+rVV10, 39 bound states moved by 0.02 eV on average (1% of the binding), and by 0.2 eV at most. The tops of 34 fastest reactions moved by 0.11 eV (11% of the barrier): four were lower by 0.1 to 0.5 eV, and three were higher, the worst by 0.8 and 1.2 eV. Once a slower reaction's top fell by 0.5 eV, which made it the fastest. Both searches share their potentials and their rules for sites, so they can miss the same path.", "Outside the rates, energies are electronic ones, extrapolated to no smearing, with no zero-point, thermal or entropy terms and no spin–orbit coupling. They hold for this slab and coverage, and the slab's size wasn't varied for this case.", "The face is one ideal slab, without steps, defects or impurities other than any that its description names, and it carries one such molecule in each cell.", "These are calculated steps on ideal slabs, and no forecast of whether or where a film grows, even where the methods agree. A rule that we built on such steps called 22 of 50 published cases of selective deposition rightly (44%), where always saying “no selectivity” gets 25."], "binding": {"value": {"quantity": "adsorption energy, which is negative where it binds. With its sign turned it's the barrier to desorption, if none lies in the way of adsorption", "eV": {"r²SCAN+rVV10": -0.57, "optB88-vdW": -0.54, "rev-vdW-DF2": -0.42, "RPBE": 0.39}, "agreement": "The slab's 3 methods with dispersion agree on the sign, and span 0.15 eV, or 26% of r²SCAN+rVV10's value. RPBE, without dispersion, has the opposite sign to r²SCAN+rVV10."}, "relaxed_poses_above_the_lowest_in_r²SCAN+rVV10_eV": "0.00, 0.00, 0.00, 0.00, 0.01, 0.08. These are the relaxations' own energies, before any search for a lower magnetic state.", "held_by": "no bond or hydrogen bond, going by distances", "shortest_distances_Å": {"its Cl to the face's Cu": 2.69}, "states": {"the surface alone": {"bonded_neighbours_Å": {"Cu57": "9 Cu at 2.50 to 2.52", "Cu62": "9 Cu at 2.50 to 2.52"}, "bader_charges_e": {"Cu57": -0.03, "Cu62": -0.03}, "work_function_eV": 4.93, "d_band_centres_from_the_fermi_level_eV": {"Cu57": -2.64, "Cu62": -2.64}, "dipole_e_Å": 0.0}, "the free molecule": {"bonded_neighbours_Å": {"H73": "C70 1.09", "Cl78": "Si65 2.08"}, "bader_charges_e": {"H73": 0.01, "Cl78": -0.81}, "homo_lumo_gap_eV": {"r²SCAN+rVV10": 7.09}}, "the bound molecule": {"bonded_neighbours_Å": {"Cu57": "9 Cu at 2.53 to 2.54", "Cu62": "9 Cu at 2.49 to 2.53", "H73": "C70 1.10", "Cl78": "Si65 2.12"}, "bader_charges_e": {"Cu57": 0.07, "Cu62": -0.03, "H73": 0.02, "Cl78": -0.79, "sum over the atoms from the gas": -0.02}, "work_function_eV": 3.81, "dipole_e_Å": 0.55}}, "vibrations": {"method": "r²SCAN+rVV10, harmonic, with imaginary wavenumbers written as negative", "moving_atoms": "C3H9ClSi", "zero_point_energy_less_the_reactants_eV": -0.01, "wavenumbers_per_cm": [3115, 3101, 3100, 3098, 3061, 3059, 3018, 2978, 2977, 1454, 1447, 1437, 1428, 1423, 1422, 1275, 1268, 1267, 860, 857, 844, 765, 762, 694, 692, 672, 632, 437, 227, 226, 217, 174, 172, 170, 157, 141, 61, 55, 40, 21, 21, -8]}, "positions_Å": "Cu57 -0.01 14.55 12.20; Cu62 1.25 16.73 12.12; Si65 0.10 15.96 16.08; C66 -1.39 17.00 15.72; H67 -1.40 17.89 16.35; H68 -1.40 17.33 14.68; H69 -2.32 16.45 15.90; C70 1.69 16.82 15.65; H71 1.86 17.66 16.33; H72 2.54 16.14 15.72; H73 1.66 17.22 14.63; C74 0.11 15.31 17.82; H75 0.96 14.65 17.99; H76 0.17 16.14 18.53; H77 -0.80 14.75 18.04; Cl78 -0.03 14.23 14.87"}, "reactions": [{"sort": "scission of its Si–Cl bond", "equation": "SiMe₃Cl → SiMe₃* + Cl*", "reacting_bonds": {"where_the_path's_search_began": "with only the ligand brought to a Cu atom bonded to nine Cu", "bonds_to_break": ["Si65–Cl78"], "pairs_that_the_search_drew_together": ["Cl78–Cu49"]}, "outcome": "One saddle was found on the path.", "values": [{"quantity": "barrier, from the bound molecule to the highest saddle", "eV": {"r²SCAN+rVV10": 0.96, "optB88-vdW": 1.07, "rev-vdW-DF2": 1.01, "RPBE": 1.39}, "agreement": "The slab's 3 methods with dispersion span 0.11 eV, or 11% of r²SCAN+rVV10's value."}, {"quantity": "energy of the highest saddle, from the reactants apart", "eV": {"r²SCAN+rVV10": 0.39, "optB88-vdW": 0.53, "rev-vdW-DF2": 0.59, "RPBE": 1.78}, "agreement": "The slab's 3 methods with dispersion agree on the sign, and span 0.20 eV, or 51% of r²SCAN+rVV10's value. RPBE, without dispersion, has the same sign as r²SCAN+rVV10."}, {"quantity": "reaction energy with all the products on the surface, from the reactants apart", "eV": {"r²SCAN+rVV10": -1.01, "optB88-vdW": -0.6, "rev-vdW-DF2": -0.56, "RPBE": 0.76}, "agreement": "The slab's 3 methods with dispersion agree on the sign, and span 0.45 eV, or 45% of r²SCAN+rVV10's value. RPBE, without dispersion, has the opposite sign to r²SCAN+rVV10."}], "states": [{"state": "the path's start", "is": "a minimum", "energy_eV": -0.57, "lengths_Å": {"Si65–Cl78": 2.12, "Cl78–Cu49": 2.68}, "bonded_neighbours_Å": {"Cu49": "9 Cu at 2.53 to 2.54", "Si65": "C74 1.85, C70 1.85, C66 1.86, Cl78 2.12", "Cl78": "Si65 2.12"}, "bader_charges_e": {"Cu49": 0.07, "Si65": 2.94, "Cl78": -0.79, "sum over the atoms from the gas": -0.01}, "work_function_eV": 3.8, "dipole_e_Å": 0.55}, {"state": "the saddle", "is": "a saddle", "energy_eV": 0.39, "lengths_Å": {"Si65–Cl78": 2.45, "Cl78–Cu49": 2.59}, "imaginary_wavenumber_per_cm": 176, "bonded_neighbours_Å": {"Cu49": "9 Cu at 2.47 to 2.61, Cl78 2.59", "Si65": "C74 1.86, C66 1.86, C70 1.87, Cl78 2.45", "Cl78": "Cu61 2.44, Cu50 2.45, Cu49 2.59, Si65 2.45"}, "bader_charges_e": {"Cu49": -0.01, "Si65": 2.65, "Cl78": -0.65, "sum over the atoms from the gas": -0.12}, "work_function_eV": 3.75, "dipole_e_Å": 0.58, "other_bonds_since_the_reactants": "Cu50–Cl78 and Cu61–Cl78 formed"}, {"state": "the path's end", "is": "a minimum", "energy_eV": -1.01, "lengths_Å": {"Si65–Cl78": 5.82, "Cl78–Cu49": 3.5}, "bonded_neighbours_Å": {"Cu49": "9 Cu at 2.47 to 2.54", "Si65": "C74 1.89, C66 1.89, C70 1.89, Cu56 2.59, Cu53 2.60, Cu52 2.60", "Cl78": "Cu62 2.38, Cu61 2.38, Cu50 2.38"}, "bader_charges_e": {"Cu49": -0.01, "Si65": 2.15, "Cl78": -0.57, "sum over the atoms from the gas": -0.53}, "work_function_eV": 4.42, "dipole_e_Å": 0.26, "other_bonds_since_the_reactants": "Cu50–Cl78, Cu52–Si65, Cu53–Si65, Cu56–Si65, Cu61–Cl78 and Cu62–Cl78 formed"}], "vibrations_at_its_top": {"method": "r²SCAN+rVV10, harmonic, with imaginary wavenumbers written as negative", "moving_atoms": "C3H9ClCuSi", "zero_point_energy_less_the_reactants_eV": -0.03, "wavenumbers_per_cm": [3122, 3121, 3087, 3086, 3082, 3048, 3010, 3007, 2947, 1451, 1440, 1438, 1433, 1417, 1409, 1272, 1264, 1238, 867, 854, 826, 778, 736, 705, 679, 660, 606, 280, 276, 247, 228, 202, 179, 171, 158, 147, 140, 131, 119, 98, 70, 37, 25, 11, -180]}, "positions_Å": {"the saddle": "Cu49 0.05 5.78 12.24; Cu50 -1.26 8.04 12.15; Cu61 -2.56 5.79 12.15; Si65 0.42 5.50 15.23; C66 0.81 7.08 16.14; H67 1.54 6.87 16.92; H68 1.24 7.81 15.46; H69 -0.08 7.53 16.59; C70 2.05 4.58 15.09; H71 2.33 4.39 16.14; H72 1.96 3.62 14.58; H73 2.84 5.16 14.62; C74 -0.78 4.32 16.03; H75 -1.65 4.83 16.45; H76 -1.14 3.60 15.29; H77 -0.27 3.77 16.82; Cl78 -1.46 6.65 14.15", "the path's end": "Cu49 0.01 5.81 12.10; Cu50 -1.22 8.03 12.18; Cu52 1.27 3.65 12.20; Cu53 2.51 5.79 12.20; Cu56 3.74 3.65 12.20; Cu61 -2.53 5.77 12.18; Cu62 -3.83 8.03 12.19; Si65 2.52 4.36 14.37; C66 2.76 6.08 15.13; H67 2.71 5.94 16.22; H68 3.73 6.51 14.89; H69 1.99 6.79 14.85; C70 3.88 3.29 15.13; H71 3.79 3.41 16.22; H72 3.77 2.23 14.89; H73 4.89 3.61 14.85; C74 0.91 3.71 15.14; H75 0.05 4.33 14.90; H76 0.68 2.68 14.86; H77 1.06 3.74 16.22; Cl78 -2.52 7.27 14.02"}}, {"sort": "scission of one of its C–H bonds", "equation": "SiMe₃Cl → C₃H₈ClSi* + H*, by C–H scission", "reacting_bonds": {"where_the_path's_search_began": "at a C bonded to three H and one Si, over one Cu atom", "bonds_to_break": ["C74–H75"], "pairs_that_the_search_drew_together": ["H75–Cu62", "C74–Cu62"]}, "outcome": "One saddle was found on the path. The product has a lower form, which a learned potential found and DFT relaxed, and the way to it wasn't calculated. The reaction energy is that form's.", "values": [{"quantity": "barrier, from the bound molecule to the highest saddle", "eV": {"r²SCAN+rVV10": 1.36, "optB88-vdW": 1.56, "rev-vdW-DF2": 1.46, "RPBE": 1.82}, "agreement": "The slab's 3 methods with dispersion span 0.20 eV, or 15% of r²SCAN+rVV10's value."}, {"quantity": "energy of the highest saddle, from the reactants apart", "eV": {"r²SCAN+rVV10": 0.79, "optB88-vdW": 1.02, "rev-vdW-DF2": 1.04, "RPBE": 2.22}, "agreement": "The slab's 3 methods with dispersion agree on the sign, and span 0.25 eV, or 32% of r²SCAN+rVV10's value. RPBE, without dispersion, has the same sign as r²SCAN+rVV10."}, {"quantity": "reaction energy with all the products on the surface, from the reactants apart", "eV": {"r²SCAN+rVV10": -0.24, "optB88-vdW": 0.22, "rev-vdW-DF2": 0.21, "RPBE": 1.53}, "agreement": "The slab's 3 methods with dispersion disagree on the sign, and span 0.46 eV, or 192% of r²SCAN+rVV10's value. RPBE, without dispersion, has the opposite sign to r²SCAN+rVV10."}], "states": [{"state": "the saddle", "is": "a saddle", "energy_eV": 0.79, "lengths_Å": {"C74–H75": 1.7, "H75–Cu62": 1.62, "C74–Cu62": 2.18}, "imaginary_wavenumber_per_cm": 1021, "bonded_neighbours_Å": {"Cu62": "H75 1.62, C74 2.18, 9 Cu at 2.52 to 2.61", "C74": "H76 1.09, H77 1.09, Si65 1.84, Cu62 2.18", "H75": "Cu62 1.62"}, "bader_charges_e": {"Cu62": 0.17, "C74": -0.99, "H75": -0.1, "sum over the atoms from the gas": -0.28}, "work_function_eV": 3.81, "dipole_e_Å": 0.55, "other_bonds_since_the_reactants": "Cu61–Cl78 formed"}, {"state": "the settled product", "bonded_neighbours_Å": {"Cu62": "H75 1.73, 9 Cu at 2.47 to 2.59", "C74": "H77 1.11, H76 1.11, Si65 1.86, Cu51 2.08, Cu63 2.32", "H75": "Cu62 1.73, Cu58 1.73, Cu57 1.74"}, "bader_charges_e": {"Cu62": 0.11, "C74": -1.11, "H75": -0.31}, "work_function_eV": 3.91, "dipole_e_Å": 0.5}]}], "rates": {"about": "Rates are by transition-state theory, from each named method's energies on r²SCAN+rVV10's structures, with a value for each temperature. The spread is the range of the methods' logarithms. rev-vdW-DF2 and optB88-vdW are close kin, so their agreement shows little. Gases are ideal, with their translation, rigid rotation, symmetry number and spin. Calculated vibrations are r²SCAN+rVV10's harmonic ones, of the whole molecule and of the surface's light atoms that it engages. A small imaginary one counts as real, and any under 50 cm⁻¹ is raised to that. Every site is taken to cover 0.2 nm², to match the calculated one, to ignore its neighbours and to trap each molecule that strikes it while it's empty. Desorption follows from that by detailed balance. “At once” marks a constant over kT/h, about 10¹³ s⁻¹, where this theory fails and no spread is given. A reaction's rate is how fast an unreacted site is converted for good, if that were its only reaction. A product can fall back until its by-product leaves, or until a further step uses it up, which is assumed to take a second. Only the time that a site spends unreacted is counted, so a rate can exceed that step's. An H atom that splits off an arriving molecule on a metal is assumed not to return. The rate includes the wait for a molecule, so it can't exceed the collisions, and methods that all reach that limit may still differ on the barrier. Tunnelling, other conformers and a weakly bound molecule's free gliding are left out, so the spread isn't the whole error. These are single steps on an ideal face, and not rates of growth.", "celsius": [150, 250, 350, 450], "gas_pressure_Pa": 10, "log10_collisions_with_a_site_per_second": [4.4, 4.3, 4.3, 4.3], "the_whole_molecule": {"vibrations": "calculated", "entropy_of_adsorption_J_per_mol_K_at_250_C_and_1_bar": -143, "desorption": {"log10_prefactor_per_second_at_250_C": 15.6, "arrhenius_activation_energy_eV_at_250_C": {"r²SCAN+rVV10": 0.48, "rev-vdW-DF2": 0.33, "optB88-vdW": 0.45}, "log10_rate_constant_per_second": {"r²SCAN+rVV10": [9.8, 10.9, 11.7, 12.2], "rev-vdW-DF2": [11.6, 12.4, 12.9, "at once"], "optB88-vdW": [10.2, 11.3, 12.0, 12.4], "spread": [1.8, 1.5, 1.2, null]}}, "log10_share_of_sites_taken_if_it_did_not_react": {"r²SCAN+rVV10": [-5.4, -6.6, -7.4, -7.9], "rev-vdW-DF2": [-7.2, -8.1, -8.6, -9.0], "optB88-vdW": [-5.9, -6.9, -7.7, -8.1], "spread": [1.8, 1.5, 1.2, 1.1]}}, "reactions": [{"equation": "SiMe₃Cl → SiMe₃* + Cl*", "note": "By r²SCAN+rVV10 at 350 °C its product mostly falls back, so its rate rests on the assumed further step, and would be higher if that is quicker, as when its parts move apart on the metal or one of them desorbs.", "vibrations": "calculated", "over_its_transition_state_from_the_bound_molecule": {"log10_prefactor_per_second_at_250_C": 12.1, "arrhenius_activation_energy_eV_at_250_C": {"r²SCAN+rVV10": 0.95, "rev-vdW-DF2": 1.0, "optB88-vdW": 1.06}, "log10_rate_constant_per_second": {"r²SCAN+rVV10": [0.7, 2.9, 4.4, 5.5], "rev-vdW-DF2": [0.2, 2.5, 4.0, 5.1], "optB88-vdW": [-0.5, 1.9, 3.6, 4.7], "spread": [1.2, 1.0, 0.8, 0.8]}}, "log10_reverse_rate_constant_per_second": {"r²SCAN+rVV10": [-4.1, -0.9, 1.3, 2.9], "rev-vdW-DF2": [-1.2, 1.5, 3.3, 4.6], "optB88-vdW": [-0.9, 1.7, 3.5, 4.7], "spread": [3.2, 2.6, 2.2, 1.8]}, "log10_rate_of_first_reaching_its_product_per_site_per_second": {"r²SCAN+rVV10": [-4.7, -3.7, -3.0, -2.4], "rev-vdW-DF2": [-7.0, -5.6, -4.6, -3.8], "optB88-vdW": [-6.3, -5.0, -4.1, -3.4], "spread": [2.3, 1.9, 1.6, 1.4]}, "log10_rate_per_site_per_second_if_it_were_the_only_reaction": {"r²SCAN+rVV10": [-4.7, -3.7, -4.3, -5.3], "rev-vdW-DF2": [-7.1, -7.1, -7.9, -8.4], "optB88-vdW": [-6.4, -6.7, -7.6, -8.1], "spread": [2.4, 3.4, 3.6, 3.1]}}, {"equation": "SiMe₃Cl → C₃H₈ClSi* + H*, by C–H scission", "note": "By r²SCAN+rVV10 at 150 °C its H could return within a second, so its rate holds only if that H is carried off.", "vibrations": "calculated", "over_its_transition_state_from_the_bound_molecule": {"log10_prefactor_per_second_at_250_C": 12.1, "arrhenius_activation_energy_eV_at_250_C": {"r²SCAN+rVV10": 1.21, "rev-vdW-DF2": 1.3, "optB88-vdW": 1.4}, "log10_rate_constant_per_second": {"r²SCAN+rVV10": [-2.3, 0.5, 2.4, 3.7], "rev-vdW-DF2": [-3.4, -0.5, 1.6, 3.0], "optB88-vdW": [-4.6, -1.4, 0.8, 2.4], "spread": [2.3, 1.9, 1.6, 1.3]}}, "log10_reverse_rate_constant_per_second": {"r²SCAN+rVV10": [1.3, 3.6, 5.2, 6.4], "rev-vdW-DF2": [3.6, 5.5, 6.8, 7.7], "optB88-vdW": [3.9, 5.8, 7.0, 7.9], "spread": [2.6, 2.2, 1.8, 1.5]}, "log10_chance_that_a_colliding_molecule_reacts_before_it_leaves": {"r²SCAN+rVV10": [-12.1, -10.5, -9.3, -8.5], "rev-vdW-DF2": [-15.0, -12.9, -11.3, -10.2], "optB88-vdW": [-14.8, -12.7, -11.2, -10.1], "spread": [2.9, 2.4, 2.0, 1.7]}, "log10_rate_per_site_per_second_if_it_were_the_only_reaction": {"r²SCAN+rVV10": [-7.7, -6.1, -5.0, -4.2], "rev-vdW-DF2": [-10.7, -8.5, -7.0, -5.9], "optB88-vdW": [-10.4, -8.3, -6.9, -5.8], "spread": [3.0, 2.4, 2.0, 1.7]}}]}, "run_times": ["placing of the adsorbate's starts, by geometry alone: 3 s on 4 vCPUs (AMD EPYC).", "relaxations with a learned potential, and not DFT, 2 runs (78 atoms): 2 to 19 s each on one shared H100.", "anneals by molecular dynamics, and relaxations with a learned potential, and not DFT, 3 runs (78 atoms): 26 to 70 s each on one shared H100.", "search for poses with the learned potential PET-MAD-S 1.6.0 and D3 (78 atoms): 1,244 s on 16 vCPUs (AMD EPYC).", "r²SCAN+rVV10 relaxation, with the learned potential PET-MAD choosing the steps, 9 runs (64 to 78 atoms): 83 to 209 s each on 16 vCPUs (AMD EPYC).", "r²SCAN+rVV10 single point, with a search for lower electronic states, 10 runs (64 to 78 atoms): 494 to 963 s each on 16 vCPUs (AMD EPYC, Intel Xeon).", "r²SCAN+rVV10 relaxation of a molecule in the DFT code, with the learned potential PET-MAD choosing the steps (14 atoms): 22 s on 8 vCPUs (AMD EPYC).", "r²SCAN+rVV10 single point of a molecule in the DFT code, with a search for lower electronic states (14 atoms): 24 s on 8 vCPUs (AMD EPYC).", "search for the step's paths with the learned potential PET-MAD and D3(BJ), 2 runs (78 atoms): 1,486 to 2,544 s each on 16 vCPUs (AMD EPYC, Intel Xeon).", "r²SCAN+rVV10 search for saddles and their ends in the DFT code, with the learned potential PET-MAD choosing the steps, 2 runs (78 atoms): 1,872 to 4,569 s each on 16 vCPUs (AMD EPYC).", "rev-vdW-DF2 single point of a molecule in the DFT code, with a search for lower electronic states (14 atoms): 27 s on 8 vCPUs (AMD EPYC).", "optB88-vdW single point of a molecule in the DFT code, with a search for lower electronic states (14 atoms): 27 s on 8 vCPUs (AMD EPYC).", "RPBE single point of a molecule in the DFT code, with a search for lower electronic states (14 atoms): 15 s on 8 vCPUs (AMD EPYC).", "rev-vdW-DF2 single point, with a search for lower electronic states, 3 runs (64 to 78 atoms): 218 to 529 s each on 16 vCPUs (AMD EPYC).", "optB88-vdW single point, with a search for lower electronic states, 3 runs (64 to 78 atoms): 267 to 424 s each on 16 vCPUs (AMD EPYC).", "RPBE single point, with a search for lower electronic states, 3 runs (64 to 78 atoms): 198 to 488 s each on 16 vCPUs (AMD EPYC, Intel Xeon).", "rev-vdW-DF2 single points on 3 structures in the DFT code, with a search for lower electronic states, 2 runs (78 atoms): 959 to 1,152 s each on 16 vCPUs (AMD EPYC).", "optB88-vdW single points on 3 structures in the DFT code, with a search for lower electronic states, 2 runs (78 atoms): 1,265 to 1,355 s each on 16 vCPUs (AMD EPYC).", "RPBE single points on 3 structures in the DFT code, with a search for lower electronic states, 2 runs (78 atoms): 858 to 993 s each on 16 vCPUs (AMD EPYC).", "r²SCAN+rVV10 force constants by finite differences in the DFT code, 9 runs (64 to 78 atoms): 198 to 5,284 s each on 16 vCPUs (AMD EPYC, Intel Xeon).", "r²SCAN+rVV10 force constants by finite differences in the DFT code (14 atoms): 515 s on 8 vCPUs (AMD EPYC)."]}